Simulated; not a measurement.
{"subject": "Segregation of Ti to the coincidence interface of Mo(110) with O-terminated α-quartz SiO2(0001)", "series": ["Guests at the coincidence interface of Mo(110) with O-terminated α-quartz SiO2(0001), in which the guest changes", "Ti at the interfaces of Mo (bcc), in which the other material or the faces that meet changes"], "method": "Plane-wave PAW r²SCAN, at a cutoff of 540 eV, with no spin–orbit coupling, zero-point energy or entropy. The periodic cell has 203 sites and one guest for every 1.19 nm² of the interface, 9.5 Å from its images. Its size is fixed, and its second interface, whose atoms are held, is 12.6 Å away across the Mo. The learned potential PET-MAD proposed forms at the interface from 48 starts. r²SCAN relaxed 12 of those forms, mostly the likeliest to be lowest. The perfect crystal, in a cell of 128 sites, was searched likewise. The starts had the guest both on sites and in holes, and an atom that it replaces goes to the perfect crystal. A guest beside a vacancy wasn't tried, and a large one may lie lower there. Nor was it tried on the sites of the SiO2 or inside that, where it may lie lower. Relaxations ran to 0.015 eV/Å, looser than the program's default, on 3 k-points with a Gaussian smearing of 0.25 eV. Each energy is a single point on 20 k-points, at a smearing of 0.15 eV, with a search for lower electronic states, extrapolated to no smearing. In those the program solves a few k-points and interpolates to the rest, which isn't its default, and the search's trials take a coarser mesh. The other cells' meshes are about as dense. The other methods are such single points on r²SCAN's lowest structures, scaled to their own volume of Mo: PBEsol (510 eV, lengths × 0.9932) and RPBE (510 eV, lengths × 1.008). Neighbours are an element's atoms up to 1.25 times as far as its nearest. A segregation energy is a form's energy less that of the guest's lowest form in the perfect crystal, so a negative one means that the interface binds it. Whether the guest would dissolve or precipitate isn't tested.", "known_errors": "In our tests on 6 cases at interfaces, twice the area moved the lowest segregation energy by 0.04 eV on average (8% of the mean size, and at most 0.11 eV), and the change in the work of separation by 0.07 eV on average (8% of the mean size, and at most 0.18 eV). Harder searches on other potentials found a form over 0.05 eV lower, in the bulk or at the interface, in none of 20 random cases, and on the faces in 4 of 20. None of those tests had a compound wire or SiO2. ", "lab_check": "Too few measurements could be compared to pass or fail our segregation energies at interfaces. Against the only one, a loosely measured enthalpy at Al's interface with Al₂O₃, r²SCAN bound the guest too weakly, by 57% of the measured size.", "clean_interface": {"method": "r²SCAN", "surface_cells_of_wire_and_partner": [17, 6], "angle_between_their_shortest_lattice_vectors_deg": 4.7, "wire_strain_percent": 0, "partner_principal_strains_percent": [-0.9, -4.3], "wire_thickness_A": 12.6, "partner_thickness_A": 11.2, "wire_atoms_in_a_full_layer": 17, "wire_atoms_added_at_the_interface": -1, "wires_outer_layers": [{"atoms": 16, "spacing_from_the_partners_first_layer_A": 1.59}], "pairs_across_the_interface": {"Mo-O": {"shortest_A": 2.06, "within_2.64_A": {"pairs_per_nm2": 23.5, "mean_A": 2.2}}, "Mo-Si": {"shortest_A": 2.78, "within_3.18_A": {"pairs_per_nm2": 8.4, "mean_A": 3.01}}}, "parted_face": "The faces keep the interface's own arrangement or number of atoms, so they aren't both perfect.", "work_of_adhesion_against_a_perfect_face_J_m2": 6.02, "work_of_parting_one_layer_within_the_wire_J_m2": 5.9, "bonds_that_the_partners_bare_face_formed_A": {"O-O": [1.44, 1.45, 1.61, 1.62]}, "partner": "Every layer of it has distorted, by 0.21 to 0.85 Å.", "found_by": "learned potentials' searches over translations and the number of the wire's atoms, with the lowest forms relaxed in r²SCAN. The orientation and termination were chosen, and the interface was kept sharp."}, "in_the_perfect_crystal": [{"form": "in place of Mo", "r²SCAN": {"site_without_the_guest": {"neighbours": "14 Mo at a mean 2.91 Å", "Voronoi_volume_A3": 15.6}, "guest_to_neighbours_A": {"Mo": [2.74, 2.74, 2.74, 2.74, 2.74, 2.74, 2.74, 2.74, 3.14, 3.14, 3.14, 3.14, 3.14, 3.14]}, "guest_Voronoi_volume_A3": 15.8, "largest_move_of_the_host_A": 0.01, "guest_Bader_charge_e": 1.21}}], "at_the_interface": [{"form": "in place of Mo, 0.7 Å from the plane", "such_places_per_nm2": 0.84, "r²SCAN": {"site_without_the_guest": {"neighbours": "2 O at a mean 2.13 Å and 6 Mo at a mean 2.77 Å", "Voronoi_volume_A3": 15.2}, "guest_to_neighbours_A": {"O": [1.97, 2.06], "Mo": [2.67, 2.8, 2.8, 2.82, 2.86, 3.12, 3.18, 3.19, 3.22]}, "guest_Voronoi_volume_A3": 15.5, "largest_move_of_the_host_A": 0.09, "guest_Bader_charge_e": 1.44, "segregation_energy_eV": -0.95}}, {"form": "in place of Mo, 0.7 Å from the plane", "such_places_per_nm2": 0.84, "r²SCAN": {"site_without_the_guest": {"neighbours": "3 O at a mean 2.34 Å, 7 Mo at a mean 2.79 Å and 1 Si at a mean 2.95 Å", "Voronoi_volume_A3": 14.3}, "guest_to_neighbours_A": {"O": [2.14, 2.18, 2.22], "Mo": [2.72, 2.74, 2.78, 2.83, 2.92, 2.99, 3.24, 3.29, 3.32], "Si": [2.8]}, "guest_Voronoi_volume_A3": 14.3, "largest_move_of_the_host_A": 0.17, "guest_Bader_charge_e": 1.43, "segregation_energy_eV": -0.94}}, {"form": "in place of Mo, 0.7 Å from the plane", "such_places_per_nm2": 0.84, "r²SCAN": {"site_without_the_guest": {"neighbours": "2 O at a mean 2.12 Å and 6 Mo at a mean 2.77 Å", "Voronoi_volume_A3": 15.2}, "guest_to_neighbours_A": {"O": [1.97, 2.05], "Mo": [2.69, 2.78, 2.8, 2.83, 2.87, 3.11, 3.15, 3.2, 3.21]}, "guest_Voronoi_volume_A3": 15.6, "largest_move_of_the_host_A": 0.09, "guest_Bader_charge_e": 1.45, "segregation_energy_eV": -0.92}}, {"form": "in place of Mo, 0.9 Å from the plane", "such_places_per_nm2": 0.84, "r²SCAN": {"site_without_the_guest": {"neighbours": "2 O at a mean 2.13 Å, 8 Mo at a mean 2.81 Å and 1 Si at a mean 2.78 Å", "Voronoi_volume_A3": 14.8}, "guest_to_neighbours_A": {"O": [1.97, 2.12], "Mo": [2.61, 2.68, 2.68, 2.75, 2.85, 3.01, 3.08, 3.13, 3.2], "Si": [2.7]}, "guest_Voronoi_volume_A3": 15.0, "largest_move_of_the_host_A": 0.1, "guest_Bader_charge_e": 1.38, "segregation_energy_eV": -0.88}}, {"form": "in place of Mo, 0.7 Å from the plane (the tightest site)", "such_places_per_nm2": 0.84, "r²SCAN": {"site_without_the_guest": {"neighbours": "3 O at a mean 2.34 Å, 7 Mo at a mean 2.78 Å and 1 Si at a mean 2.90 Å", "Voronoi_volume_A3": 14.2}, "guest_to_neighbours_A": {"O": [2.16, 2.2, 2.23], "Mo": [2.71, 2.73, 2.76, 2.79, 2.92, 2.94, 3.23, 3.29, 3.3], "Si": [2.76]}, "guest_Voronoi_volume_A3": 14.1, "largest_move_of_the_host_A": 0.15, "guest_Bader_charge_e": 1.41, "segregation_energy_eV": -0.88}}, {"form": "in place of Mo, 0.8 Å from the plane", "such_places_per_nm2": 0.84, "r²SCAN": {"site_without_the_guest": {"neighbours": "2 O at a mean 2.13 Å, 8 Mo at a mean 2.80 Å and 1 Si at a mean 2.81 Å", "Voronoi_volume_A3": 14.8}, "guest_to_neighbours_A": {"O": [1.98, 2.1], "Mo": [2.64, 2.67, 2.7, 2.73, 2.8, 3.04, 3.06, 3.16, 3.18], "Si": [2.71]}, "guest_Voronoi_volume_A3": 14.9, "largest_move_of_the_host_A": 0.12, "guest_Bader_charge_e": 1.38, "segregation_energy_eV": -0.87}}, {"form": "in place of Mo, 2.9 Å from the plane (the roomiest site)", "such_places_per_nm2": 0.84, "r²SCAN": {"site_without_the_guest": {"neighbours": "13 Mo at a mean 2.93 Å", "Voronoi_volume_A3": 17.5}, "guest_to_neighbours_A": {"Mo": [2.67, 2.73, 2.74, 2.74, 2.75, 2.8, 2.87, 3.02, 3.08, 3.18, 3.2, 3.22, 3.24]}, "guest_Voronoi_volume_A3": 17.9, "largest_move_of_the_host_A": 0.06, "guest_Bader_charge_e": 1.22, "segregation_energy_eV": 0.12}}], "lowest_form": {"segregation_energy_eV": {"r²SCAN": -0.95, "PBEsol": -0.88, "RPBE": -0.9}, "agreement": "The methods agree on the sign. In r²SCAN, PBEsol and RPBE the interface binds the guest. They span 0.07 eV, or 7% of the largest."}, "cohesion": {"method": "The cell is parted between its two materials by 13 Å of vacuum, with a dipole correction, and relaxed. The change in the work of separation is the guest's energy on the faces less that in its lowest form at the interface (Rice and Wang's measure), so a positive one strengthens it and a negative one embrittles it. This is ideal brittle parting, with no plasticity, and it matters only as far as the guest gathers there. r²SCAN relaxed 11 of the potential's forms on the faces. Some places that would also draw an added Mo atom out of the perfect crystal aren't counted for an added guest. The two materials stay joined at the cell's second interface.", "lab_check": "This sort missed its lab check, of the sign of a guest's effect on adhesion. With the guest in the lowest form that counted on either face, r²SCAN (in some cases r²SCAN+rVV10) had the right sign in 12 of 13 cases where it lowers a measured adhesion, and in 6 of 11 where it raises one (3 of 11 before we found values on oxides' faces unsound, and stopped counting them). With the guest kept on the wire's face those were 9 of 13 and 9 of 11. Most of the measurements are loose, and a bare face can be far more reactive than a real one.", "doubts": ["The bare oxygen-rich face is far more reactive than a real one, and the lowest way of pairing its oxygens wasn't searched for.", "Some of these results are doubtful; see the notes after them."], "with_the_guest_on_the_face_of_the_wire": {"form": "in place of Mo, in the outermost plane of the face of Mo", "r²SCAN": {"site_without_the_guest": {"neighbours": "8 Mo at a mean 2.83 Å"}, "guest_to_neighbours_A": {"Mo": [2.69, 2.7, 2.75, 2.76, 2.82, 3.08, 3.1, 3.14, 3.22]}, "largest_move_of_the_host_A": 0.08, "guest_Bader_charge_e": 1.02, "change_in_work_function_eV": -0.02, "segregation_energy_eV": -0.11}, "change_in_work_of_separation_eV_per_guest": {"r²SCAN": 0.84, "PBEsol": 0.73, "RPBE": 0.79}, "at_this_coverage": {"r²SCAN": {"J_m2": 0.11, "percent_of_the_clean_work": 1.9}}, "agreement": "The methods agree on the sign. In r²SCAN, PBEsol and RPBE it raises the work of this parting, which may not be the easiest. They span 0.11 eV, or 13% of the largest."}, "with_the_guest_on_the_face_of_the_other_material": "No value is given. That parting may be the easier one.", "notes_on_the_results": {"doubts": ["In r²SCAN, PBEsol and RPBE, on the faces, the cell without the guest is magnetic, and the guest can change its moments.", "The clean Mo parts more easily within itself, so this isn't where the joint would break, and its own atoms may also gain by staying on the other face.", "So its faces are metastable, and the value of a guest that disturbs them is unsure by up to about 4.3 eV."]}}, "structure": {"about": "The lowest form at the interface, relaxed in r²SCAN, in Å, from the guest outwards. The interface is normal to z.", "cell": [[-5.457, 7.718, 0.0], [-11.824, -5.145, 0.0], [0.071, -0.825, 23.797]], "atoms": "Ti 0.00 0.00 0.00; O 0.40 -1.23 1.48; O 0.52 1.58 1.22; Mo -2.65 -0.15 -0.28; Mo -0.90 2.64 -0.16; Mo 1.14 -2.55 -0.14; Mo -0.80 -1.30 -2.37; Mo 0.96 1.29 -2.36; Mo -1.82 -2.51 -0.33; Mo -1.75 1.29 -2.32; Mo 1.79 2.63 -0.24; Mo 1.88 -1.27 -2.28; Si -0.28 -2.40 2.39; Si 1.65 1.79 2.44; O -0.72 -3.44 1.20; O -2.41 2.48 1.37; O 2.16 0.39 3.01; O -1.88 0.66 3.20; O 2.76 -2.47 1.55; O -3.81 0.27 1.44; O 2.78 2.54 1.57; O -1.53 -1.92 3.29; Si -3.06 1.38 2.37; Mo 3.66 1.29 -2.27; Mo -3.62 -1.25 -2.39; Mo 0.04 -3.85 -2.38; Mo -3.62 2.72 -0.34; Mo 3.75 -2.57 -0.26; Mo 0.05 3.88 -2.39; Mo 0.05 0.01 -4.59; O 1.04 2.50 3.75; Si -1.98 -0.63 4.16; O 0.77 -3.11 3.37; Mo 4.42 2.55 -0.08; Si 2.73 -0.22 4.39; Mo -4.50 -2.59 -0.32; Si 4.06 -2.15 2.47; Mo 1.00 5.16 -0.15; Mo -2.68 -3.86 -2.38; Mo -4.53 1.32 -2.35; Mo -2.68 3.87 -2.42; O -0.54 4.32 3.01; Mo -2.68 0.02 -4.60; Mo 4.61 -1.26 -2.36; Mo 2.77 3.88 -2.40; Mo -0.86 2.58 -4.59; Mo 0.97 -2.56 -4.60; Mo 2.78 0.02 -4.59; Mo -5.40 0.16 -0.03; Mo -0.91 -5.33 -0.04; O 5.03 -1.56 1.23; O 5.05 1.18 1.59; O 3.73 -1.36 3.84; O -1.05 -0.35 5.43; Mo -1.77 -2.55 -4.60; O 1.52 -0.77 5.32; Mo 1.86 2.56 -4.60; Si 0.01 3.59 4.34; Mo 5.66 0.07 -0.05; O -4.09 2.04 3.41; O -3.47 -0.87 4.69; O -5.54 -1.77 1.28; O 2.51 5.26 1.43; O -1.25 2.94 5.11; O -2.49 -5.40 1.49; Mo -3.72 -4.98 -0.19; Si 0.81 -4.45 4.27; Mo 3.69 5.03 -0.34; Si 0.31 -0.26 6.26; Mo -3.59 2.59 -4.60; Mo 3.69 -2.54 -4.60; O 3.55 0.82 5.31; O -4.61 -3.49 3.18; Si 5.91 2.28 2.45; O -0.66 -4.87 4.76; O 5.01 2.96 3.59; Mo -6.32 -1.27 -2.37; Mo 6.36 1.32 -2.38; O 0.49 1.25 6.79; Mo -4.50 -2.56 -4.62; Mo -0.87 -5.13 -4.60; Mo 0.95 5.16 -4.60; Mo 4.58 2.59 -4.59; Mo -0.87 -1.27 -6.81; Mo 0.96 1.31 -6.80; O 0.81 4.52 5.39; Mo -5.42 0.02 -4.61; O 1.72 -4.11 5.56; Mo -1.78 1.29 -6.82; Mo 5.50 0.01 -4.59; Mo 1.86 -1.27 -6.82; O 3.37 4.14 5.21; Si -4.46 -0.69 5.96; Si -2.28 3.48 6.23; O -3.15 -4.33 5.25; O -1.31 -3.20 6.68; O 0.15 -1.20 7.56; Si -1.72 -4.57 5.93; Mo -7.22 1.29 -2.34; Si -4.40 -4.65 4.30; Mo -3.59 -5.13 -4.61; Mo 7.31 -1.28 -2.34; Mo 0.04 -3.84 -6.82; Mo 3.68 5.16 -4.60; Mo -3.60 -1.27 -6.83; Mo 3.68 1.28 -6.81; Mo 0.05 3.88 -6.82; Si 4.89 0.66 6.21; Si 2.18 4.39 6.25; O -5.92 -0.41 5.36; O -4.05 0.57 6.88; O -7.35 0.37 3.24; O 6.12 0.37 5.21; O 3.68 -2.82 6.77; O 2.14 3.17 7.30; O -2.39 2.50 7.49; Mo -2.68 3.86 -6.81; Mo -4.51 1.30 -6.84; Mo -2.68 -3.86 -6.84; Mo 4.60 -1.28 -6.82; Mo 2.78 3.88 -6.83; Si 1.31 1.97 7.99; Si -7.12 -0.79 4.35; O -4.38 -2.03 6.86; Si -0.68 -2.51 7.99; O 7.67 -0.90 3.52; O 4.80 -0.56 7.25; Si -3.29 1.31 8.09; Si -8.54 1.12 2.44; O 5.12 2.01 7.07; O 2.25 0.87 8.67; Mo 0.06 0.01 -9.06; O -2.25 0.36 8.86; Si 4.28 -1.90 7.94; O -1.69 -5.80 6.98; O 0.40 -3.46 8.70; Mo 0.97 -2.55 -9.00; Mo -6.34 -1.26 -6.85; Mo -0.85 2.59 -9.02; O 2.43 5.76 7.07; Mo 6.39 1.32 -6.82; Mo 2.76 0.02 -9.03; O -1.89 -2.17 9.02; Mo -2.72 0.03 -9.08; O 0.36 2.60 9.14; Mo -1.80 -2.55 -9.08; Mo 1.91 2.58 -9.06; O 3.09 -1.59 8.98; Si -5.38 -2.75 7.92; Mo -7.22 1.30 -6.85; Mo 7.33 -1.27 -6.83; Mo 3.65 -2.54 -9.08; Mo -3.61 2.60 -9.07; Si 2.70 -0.23 9.76; Si -2.24 -0.87 9.90; O -4.35 1.85 9.19; Mo -4.49 -2.59 -9.04; Mo 4.56 2.61 -9.04; Mo 0.98 5.15 -9.09; Mo 5.50 0.00 -9.06; Mo -5.39 0.01 -9.13; O 5.50 -2.58 8.76; O -4.80 -4.09 8.58; Si 0.35 4.04 9.89; O -5.58 -1.75 9.15; Si 0.55 -4.52 9.88; O 1.55 -0.65 10.85; Mo -3.62 -5.09 -9.04; Mo 3.64 5.18 -9.14; O -1.10 -0.68 11.05; Mo -0.85 -1.19 -11.11; O -3.00 -5.71 9.22; O 3.94 0.38 10.57; Mo 1.00 1.32 -11.20; Mo -6.31 2.57 -9.07; Mo -1.79 1.39 -11.13; O -3.62 -0.92 10.76; O -7.46 -0.22 8.63; Si -8.13 1.09 7.97; Mo 1.79 -1.25 -11.35; O 1.74 4.31 10.71; Si -4.12 -4.77 9.88; Mo 0.06 3.80 -11.11; O -0.78 -4.71 10.77; Mo 0.09 -3.73 -11.19; O -0.81 4.04 11.06; O 1.62 -3.94 11.03; Mo 3.73 1.24 -11.27; Si -6.70 -0.87 9.89; O -3.43 -3.70 10.90; Mo -3.77 -1.36 -11.39; Mo 4.47 -1.32 -11.14; O 4.30 3.29 10.89; Mo -2.66 3.79 -11.25; Mo -2.52 -3.82 -11.29; Mo -4.52 1.15 -11.42; Mo 2.72 3.98 -11.42; O -6.06 0.22 10.93; O 6.76 -0.55 10.85; Mo 6.30 1.27 -11.13; Mo -6.35 -1.44 -11.18; Mo -7.33 1.46 -11.18; Mo 7.38 -1.23 -11.45"}, "run_times": ["relaxations with the learned potential PET-MAD, which propose the guest's sites, 3 runs (128 to 203 atoms): 99 to 480 s each on 16 vCPUs (AMD EPYC, Intel Xeon).", "r²SCAN relaxation, 4 runs (128 to 129 atoms): 162 to 982 s each on 8 vCPUs (AMD EPYC).", "r²SCAN single point, with a search for lower electronic states, in the DFT code, 13 runs (128 to 204 atoms): 38 to 228 s each on one H200.", "r²SCAN single point, with a search for lower electronic states, in the DFT code (128 atoms): 818 s on 16 vCPUs (AMD EPYC).", "PBEsol stresses of the perfect crystal, for its lattice, in the DFT code (1 atoms): 5 s on 16 vCPUs (AMD EPYC).", "PBEsol single point, with a search for lower electronic states, in the DFT code, 6 runs (128 to 204 atoms): 30 to 149 s each on one H200.", "RPBE stresses of the perfect crystal, for its lattice, in the DFT code (1 atoms): 4 s on 16 vCPUs (AMD EPYC).", "RPBE single point, with a search for lower electronic states, in the DFT code, 8 runs (128 to 204 atoms): 24 to 147 s each on one H200.", "r²SCAN relaxation, 21 runs (203 to 204 atoms): 14 to 214 s each on one H200.", "r²SCAN relaxation, 11 runs (203 to 204 atoms): 359 to 592 s each on 16 vCPUs (AMD EPYC, Intel Xeon).", "r²SCAN single point, with a search for lower electronic states, in the DFT code (203 atoms): 56 s on one H100.", "PBEsol single point, with a search for lower electronic states, in the DFT code, 2 runs (203 atoms): 31 to 116 s each on one H100."]}